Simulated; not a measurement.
{"material": "amorphous B₅₃Mg₄₇ oxynitride with 32% N", "nominal_atomic_percent": {"B": 25.35, "Mg": 22.48, "N": 16.69, "O": 35.47}, "how_its_cells_were_made": "The learned potential PET-MAD-S 1.6 cooled 6 melts of about 101 atoms (starting temperature 2600 to 3200 K) at 71 to 89 K/ps, with its pressure corrected to DFT's, to 45% of their starting temperature, and then to 300 K in a few ps. VASP, in r²SCAN+rVV10 without spin, then relaxed each glass's atoms and volume at 0 K. Springs kept the hot anions from pairing. So fast a quench leaves more disorder than a real glass has, and the composition may really crystallise or unmix.", "caution": "Some of these results are doubtful; see the notes after them.", "cell": "Number 2 of 6. One cell's values scatter about the glass's.", "atoms_in_the_cell": {"B": 27, "Mg": 23, "N": 17, "O": 38}, "structure": {"method": "A learned potential's quench, last relaxed in r²SCAN+rVV10 by our DFT code.", "cubic_cell_side_angstrom": 10.493, "positions_angstrom": {"B": [[8.89, 3.29, 3.91], [6.25, 6.62, 8.65], [0.7, 6.11, 6.18], [4.61, 6.85, 6.93], [3.08, 8.94, 6.62], [5.91, 2.54, 6.14], [9.21, 10.27, 0.82], [10.37, 1.31, 4.67], [2.26, 0.94, 3.69], [5.82, 4.79, 7.22], [5.87, 9.5, 2.51], [6.66, 3.33, 0.38], [7.48, 9.52, 0.93], [0.72, 8.32, 7.2], [2.52, 6.03, 0.19], [2.68, 2.76, 8.12], [3.24, 7.44, 4.83], [0.6, 0.07, 2.04], [8.39, 10.33, 8.87], [8.14, 6.48, 10.26], [9.89, 1.96, 8.27], [9.42, 8.95, 2.84], [2.87, 9.47, 0.74], [1.63, 5.37, 3.75], [6.19, 4.66, 2.38], [3.78, 0.65, 9.49], [2.49, 1.39, 1.12]], "Mg": [[0.98, 3.09, 2.63], [1.28, 3.79, 10.19], [9.96, 6.36, 4.21], [2.5, 0.81, 6.56], [7.31, 7.47, 2.5], [4.12, 4.66, 4.77], [5.63, 10.31, 7.32], [4.56, 4.67, 9.49], [9.5, 2.19, 0.18], [10.48, 6.35, 8.89], [3.74, 4.05, 1.67], [4.28, 9.73, 4.3], [0.47, 3.68, 6.24], [0.66, 9.83, 9.43], [5.41, 2.06, 3.68], [5.77, 8.77, 9.66], [7.94, 0.61, 3.63], [1.74, 8.04, 2.36], [9.04, 4.91, 1.61], [8.36, 0.91, 6.71], [4.51, 7.13, 2.28], [7.97, 3.97, 8.47], [0.82, 9.19, 4.92]], "N": [[6.32, 5.21, 8.51], [1.15, 5.26, 5.09], [10.2, 2.63, 4.25], [8.26, 9.96, 10.29], [1.77, 9.37, 7.04], [4.92, 5.51, 6.44], [8.49, 9.79, 2.04], [6.2, 9.05, 1.17], [3.75, 5.89, 0.65], [0.39, 7.52, 6.02], [1.73, 0.95, 2.36], [0.27, 9.43, 2.88], [10.43, 0.41, 0.8], [5.33, 7.51, 8.03], [3.08, 0.42, 0.26], [3.54, 7.59, 6.23], [9.58, 0.57, 8.47]], "O": [[9.25, 2.69, 7.25], [0.17, 2.66, 9.13], [4.82, 10.38, 9.12], [8.47, 6.74, 1.06], [0.34, 5.37, 7.31], [1.01, 6.29, 2.88], [2.62, 8.56, 4.23], [3.54, 1.04, 3.99], [5.63, 8.51, 3.44], [6.45, 3.5, 6.98], [3.27, 1.5, 8.48], [5.32, 3.32, 0.21], [7.67, 2.79, 10.1], [3.65, 6.47, 3.98], [1.28, 0.79, 4.76], [6.01, 0.28, 3.06], [7.1, 7.2, 9.65], [7.75, 2.52, 3.78], [9.42, 0.38, 5.06], [1.8, 8.8, 0.26], [8.85, 5.52, 9.59], [0.13, 8.2, 8.43], [1.98, 2.63, 6.95], [4.86, 2.85, 5.37], [6.47, 1.26, 6.14], [2.49, 2.74, 0.95], [2.87, 3.85, 8.87], [7.15, 4.09, 1.5], [7.43, 10.01, 7.98], [10.35, 3.61, 1.17], [8.93, 4.66, 3.64], [5.21, 3.88, 2.94], [8.92, 7.9, 3.55], [3.54, 8.88, 1.77], [1.33, 5.84, 10.23], [4.0, 9.99, 6.3], [2.42, 4.31, 3.23], [6.14, 5.98, 2.53]]}}, "density": {"method": "The volume that VASP's r²SCAN+rVV10 gave after the learned potential's quench.", "known_error": "It was 4% from the measured density (root mean square) in 45 oxide glasses and dense films.", "g_per_cm3": 2.44}, "thermal_conductivity": {"method": "Calculated by the harmonic theory of Allen and Feldman, in r²SCAN+rVV10 without spin, by our plane-wave PAW DFT code. That relaxed the cell's atoms again at its volume, to 0.003 eV/Å, and found its force constants by perturbation theory, at 500 eV and Γ. They were interpolated to 4×4×4 wavevectors, with the long-ranged forces of the Born charges. A mode's diffusivity sums its couplings to the others by the heat flux, and we gave that sum's delta function a Gaussian's standard deviation of 1.5 meV, which is four spacings of the lower half of the modes. The modes have Bose–Einstein statistics, and the structure is frozen at every temperature. Anharmonicity, the long free paths of sound waves, any electrons' heat and a film's interfaces are left out.", "known_error": "It usually reads low, and it failed its check on films. For about 55 bulk oxide glasses at room temperature, it gave a median 0.8 of the measured value, and 0.65 to 1.1 for eight in ten. About a quarter of those were measured as diffusivities, which we multiplied by our own heat capacities. For 19 oxide and nitride films the median was 0.8 too, but that range was 0.5 to 1.6, and it predicted the changes between one laboratory's films no better than assuming none. In–Zn and In–Ga–Zn oxides read 0.45 to 0.75, and no oxide of Hf or Zr could be checked. Other temperatures are nearly unchecked, and the cold values can be much lower still, as Si₃N₄'s was at 100 K.", "cautions": ["Some of these results are doubtful; see the notes after them."], "at_300_k_w_per_m_k": 0.929, "along_x_y_and_z_at_300_k_w_per_m_k": [0.933, 0.975, 0.879], "by_temperature_w_per_m_k": {"100 K": 0.46, "150 K": 0.653, "200 K": 0.781, "250 K": 0.868, "300 K": 0.929, "400 K": 1.01, "500 K": 1.06, "600 K": 1.1}, "notes_on_the_results": {"cautions": ["In this cell, some interpolated modes away from Γ are imaginary, and are left out."]}}, "dielectric_response": {"method": "Perturbation theory in r²SCAN+rVV10 by our DFT code, on a shifted 2×2×2 mesh, with the ions' part from the harmonic modes at Γ. One soft mode can dominate that part in a cell.", "known_error": "These weren't themselves checked against measurements. In 356 oxide cells both constants were a median 2% above those of a method in VASP, whose static constant erred by about 25% against measured oxides. That one was 1.6 to 1.8 times too high for five of nine films with much La or Zr, and only 0.4 to 0.6 of the four highest measured constants, those of Nb₂O₅, SrTa₂O₆, LaLuO₃ and a bismuth borate.", "electronic_dielectric_constant": 2.83, "static_dielectric_constant": 8.98, "mean_born_charges_e": {"B": 1.93, "Mg": 2.03, "N": -1.94, "O": -1.73}}, "notes_on_the_results": {"caution": ["In this cell, as last relaxed in r²SCAN+rVV10 by our DFT code, boron has only two neighbours within 2 Å at 1 of 27 sites. The learned potential's fast quench often leaves such atoms, which a real glass needn't have. In r²SCAN+rVV10, cells with them typically have a harmonic mode at 1,800 to 2,100 cm⁻¹, which cells without them lack."]}, "run_times": ["r²SCAN+rVV10 relaxation, perturbation theory with a field and Allen–Feldman sums in our DFT code (105 atoms): 411 s on 16 vCPUs (AMD EPYC)."]}